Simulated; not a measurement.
{"formula": "MgZr3Zn2", "space_group": "P4/mmm", "property": "orbital make-up of the electronic states", "method": {"name": "r²SCAN, with Löwdin's projections of the states", "program": "our DFT code", "known_error": "In our tests on 61 crystals, our DFT code and VASP agreed within 0.05 eV on a centre and 1 point on a share nine times in ten, but another choice of orbitals often changes a share by 10 to 60% of itself, and typically moves a centre by 0.1 eV, or by 0.3 for an early metal's d and 0.7 for a metal's p."}, "notes": ["Our DFT code projects the states on free atoms' orbitals, made orthogonal by Löwdin's method, and our own script averages over energy, so counts and shares are approximate.", "A shell's centre is the mean energy of the middle 80% of its filled states, over all its element's atoms, and its marks are the means around their 10% and 90% points. Its count includes its share of the bonds, so a formally empty shell has one too.", "In our tests against measurement (in arXiv:1505.05245 and arXiv:2007.11150), r²SCAN put the d states of Zn and Cd 1.6 to 3.2 eV too high.", "Energies are from the Fermi level, and states are counted down to −17 eV. A shell may have gaps between its marks, so its centre is a mean and needn't be a level. Weight in a distant band can pull a mark far out, and the centre too.", "Densities of states are of both spins, and are converged to about 5%, except beside narrow peaks and in dips. Those at the Fermi level are averaged over about 0.1 eV, so beside a steep edge they take in its tail.", "The rest of the states lies in shells that aren't named, such as most elements' outer s, or in no orbital, as between the atoms. Most metals' empty p shells aren't projected on, so their neighbours' counts and shares take in part of that weight."], "values": {"filled_shells": {"Zr 4d": {"electrons_per_atom": 3.5, "centre_eV": -1.53, "lower_mark_eV": -4.2, "upper_mark_eV": -0.4}, "Zn 3d": {"electrons_per_atom": 9.9, "centre_eV": -7.27, "lower_mark_eV": -7.4, "upper_mark_eV": -7.1}}, "states_at_the_fermi_level_per_eV_per_atom": 0.28, "mean_states_per_eV_per_atom_in_ranges_from_the_fermi_level": {"−1.5 to 0 eV": 0.84, "−0.3 to 0 eV": 0.49, "0 to 0.3 eV": 0.36, "0 to 1.5 eV": 0.75}, "shares_at_the_fermi_level_percent": {"Zr 4d": 71, "Zn 3d": 1, "the rest": 28}, "states_at_the_fermi_level_per_eV_per_atom_of_its_element": {"Zr 4d": 0.39, "Zn 3d": 0.005}}, "structure": {"cell": {"a": 3.375, "c": 10.265}, "sites": [["Mg", "1a", 0, 0, 0], ["Zr", "1d", 0.5, 0.5, 0.5], ["Zr", "2h", 0.5, 0.5, 0.1821], ["Zn", "2g", 0, 0, 0.339]], "relaxed_in": "r²SCAN", "starting_structure": "a calculated one from the Alexandria database"}, "ground_state": {"method": "r²SCAN", "program": "our DFT code", "energy_above_hull_meV_per_atom": 47, "magnetic_order": "none"}, "notes_on_the_results": {"notes": ["Within 1.5 eV of the Fermi level the density of states, per eV and atom and averaged over about 0.1 eV, is highest (1.12) at −0.45 eV. It stays above half of that from −2.03 to −0.18 eV, which reaches beyond those 1.5 eV. Within 1.5 eV of the Fermi level it is lowest (0.22) at +0.05 eV."]}, "run_times": {"this_property": ["Our DFT code, r²SCAN single point with density of states (6 atoms, 484 k-points, 2,527-point k-mesh for the density of states): 45 s on 4 vCPUs (Intel Xeon)."]}}